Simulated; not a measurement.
{"formula": "Hf2TiInC", "space_group": "P4/mmm", "property": "optical response and colour of a metal", "method": {"name": "r²SCAN", "program": "dft", "known_error": "In our tests on 21 metals, its reflectance near 633 nm missed the measured one by 4 percentage points in the median, but by 19 to 28 in copper, TiN and AuAl₂, and in an earlier test by 38 in VN."}, "notes": ["The spectrum is that of independent particles, without local fields or spin–orbit coupling. The free electrons' damping isn't calculated, but taken as 0.1 eV. The transitions between bands are smeared by 0.1 eV, and their lifetimes, which would smooth peaks and dips, are left out.", "A reflectance is a flat surface's at normal incidence, and the colour is that of its mirror reflection in daylight. They and ε are means over polarisations. The film is free-standing and has that mean ε, and the sunlight is AM1.5G. The sphere is far smaller than the wavelength, and a value for a range is a mean over photon energy. The dip is the lowest clear local minimum from 390 to 750 nm, and its place is only rough.", "These are the figures of the magnetic order that is given, and can change much with that order. The plasma energy and colour can be far off if the moments are false.", "The lowest plasmon is taken as the first energy at which ε₁ rises through zero with an ε₂ under 2, or under 5 if that zero is sharp. The strongest peak of energy loss can lie far higher. Over 8 eV ε₁ often grazes zero, so the plasmon can be many eV wide, and another zero could have counted. Its energy hasn't been tested against measurement.", "The remaining notes are on the crystal's structure and ground state.", "r²SCAN can give a metal moments that are too large, or that the real one lacks, and can choose the wrong order."], "caution": "The crystal's structure or ground state is in some doubt; see the notes after the results.", "values": {"unscreened_plasma_energy_of_free_electrons_eV": 3.04, "polarisation_of_plasmon_and_onset": "none, as they are those of the mean ε", "lowest_plasmon_eV": 16.22, "interband_onset_eV": null, "reflectance_percent": {"450 nm": 52, "550 nm": 48, "633 nm": 42, "650 nm": 41}, "permittivity_at_633_nm": {"ε1": 15, "ε2": 12}, "dip_in_reflectance": {"wavelength_nm": 690, "reflectance_percent": 40}, "interband_ε2": {"0.5 eV": 26, "0.75 eV": 23, "1 eV": 19, "1.25 eV": 16, "1.5 eV": 13, "2 eV": 12, "3 eV": 24, "5 eV": 8.3}, "colour_CIELAB": {"L*": 74, "a*": -1, "b*": -6, "C*": 6}, "sunlight_absorbed_by_an_opaque_piece_percent": 53, "daylight_through_a_10_nm_film_percent": 23, "width_of_hyperbolic_range_eV": 0.0, "absorption_of_a_small_sphere_in_water_um2_per_um3": {"400 to 700 nm": 8.1, "700 to 1350 nm": 5.6}, "mean_interband_ε2_from_800_to_2500_nm": 19}, "structure": {"cell": {"a": 4.513, "c": 4.236}, "sites": [["Hf", "2e", 0, 0.5, 0.5], ["Ti", "1a", 0, 0, 0], ["In", "1c", 0.5, 0.5, 0], ["C", "1b", 0, 0, 0.5]], "relaxed_in": "r²SCAN", "starting_structure": "a calculated one from the Alexandria database"}, "ground_state": {"method": "r²SCAN", "program": "dft", "energy_above_hull_meV_per_atom": 71, "magnetic_order": "antiferromagnetic", "kind_of_order_is_decided_in_this_method": false}, "notes_on_the_results": {"notes": ["The free electrons' plasma energy is 3.04 eV (3.0 across c and 3.1 along c). The mean ε₁ first rises through zero at 0.62 eV, but with an ε₂ of 29 that is too damped to count as a plasmon. The lowest zero that is sharp, or has little loss, is the plasmon at 16.22 eV.", "Up to 8 eV, the mean ε₂ of the transitions between bands has local peaks of 27 at 0.5 eV and 25 at 2.9 eV. It is already over 1 at 0.3 eV, the lowest energy that is looked at, so no onset is given. A clear window, in which it stays under 1 just above the plasmon, is looked for only where the plasmon lies under 5 eV.", "Between 0.5 and 5 eV, a small sphere of it in water absorbs with its most prominent peak at 1.49 eV, where its cross-section for each volume is 6.3 μm² per μm³ and ε is 9.1 + 12i for the polarisation that absorbs most. By 5 eV that cross-section has risen further, to 58. The sphere's plasmon needs ε₁ near −3.5 and a small ε₂.", "From 5.35 eV to 6.11 eV, ε₁ is negative for one polarisation and positive for another, and that is the widest of several such stretches. But to count as hyperbolic it has to be larger in size than ε₂ in both, and no such range is 0.05 eV wide. Within that stretch it comes nearest at 5.44 eV, where ε is −1.0 + 8.9i across c and 1.0 + 8.6i along c.", "The remaining notes are on the crystal's structure and ground state.", "The magnetic order is undecided, since the lowest states are too close to rank with confidence."]}, "run_times": {"this_property": ["r²SCAN single point with independent-particle optics (10 atoms, 504 k-points, 252-point k-mesh for the optics, 165 bands, k·p interpolation between the k-points, spin-polarised): 3.2 min on 4 vCPUs (AMD EPYC)."]}}